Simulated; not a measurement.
{"formula": "Gd2Ni7", "space_group": "R-3m", "property": "Bader charges", "method": {"name": "r²SCAN, with Bader's analysis of the density", "program": "our DFT code", "known_error": "In our tests on over 100 crystals, our DFT code's and VASP's mean charges of an element differed by 0.01 e in the median, and by about 0.3 e at most, in perchlorates, where our DFT code's match a calculation with all the electrons."}, "notes": ["Sites are numbered by element in the order of the structure's list, and are given only where an element's atoms differ by 0.05 e or more.", "A Bader charge is not an oxidation state: in a salt it's usually smaller, and in an alloy it also counts how the atoms share the space.", "Our own script averages the atoms' charges, and gives any maximum of the density on a bond between two like atoms of a non-metal or metalloid to those atoms.", "Electrons between the atoms, as in an electride, count as an atom's unless the density has a maximum there.", "The remaining notes are on the crystal's structure and ground state.", "r²SCAN can give a metal moments that are too large, or that the real one lacks, and can choose the wrong order."], "structure": {"cell": {"a": 4.909, "c": 36.001}, "sites": [["Gd", "6c", 0, 0, 0.3531], ["Gd", "6c", 0, 0, 0.4494], ["Ni", "3a", 0, 0, 0], ["Ni", "6c", 0, 0, 0.1121], ["Ni", "6c", 0, 0, 0.2216], ["Ni", "9d", 0.5, 0, 0.5], ["Ni", "18h", 0.1666, 0.8334, 0.7243]], "relaxed_in": "r²SCAN", "starting_structure": "a measured one from the Crystallography Open Database"}, "values": {"mean_charges_e": {"Gd": 1.43, "Ni": -0.41}, "charges_of_unlike_sites_e": {"Gd1": 1.32, "Gd2": 1.53, "Ni1": -0.59, "Ni2": -0.3, "Ni3": -0.32, "Ni4": -0.34, "Ni5": -0.48}, "mean_basin_volumes_Å3": {"Gd": 16.1, "Ni": 13.3}}, "ground_state": {"method": "r²SCAN", "program": "our DFT code", "energy_above_hull_meV_per_atom": 0, "magnetic_order": "ferrimagnetic"}, "run_times": {"this_property": ["Our DFT code, r²SCAN single point with Bader charges (18 atoms, 400 k-points, spin-polarised): 2.2 min on 16 vCPUs (Intel Xeon)."]}}